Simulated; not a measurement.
{"formula": "Li3N", "space_group": "P6/mmm", "property": "relaxed structure and ground state", "method": {"name": "revPBE+D3", "program": "dft", "in_general": "The crystal is relaxed with density functional theory in a plane-wave PAW code, using revPBE+D3, with spin. That is revPBE, a GGA functional, with the D3(BJ) correction for dispersion forces. DFT starts from a learned potential's guess (PET-MAD or PET-OMat) where that lies near the starting structure, and from the starting structure too where the guess goes far. A few collinear magnetic orders are tried wherever a moment survives, and the relaxation keeps the starting symmetry unless such an order lowers it. All this is at 0 K, for perfectly ordered crystals, without zero-point energy, spin–orbit coupling or a Hubbard U."}, "structure": {"cell": {"a": 3.517, "c": 3.729}, "sites": [["Li", "1a", 0, 0, 0], ["Li", "2d", "1/3", "2/3", 0.5], ["N", "1b", 0, 0, 0.5]], "relaxed_in": "revPBE+D3", "starting_structure": "a measured one from the Crystallography Open Database", "before_relaxation": {"space_group": "P6/mmm", "cell": {"a": 3.677, "c": 3.88}, "sites": [["Li", "1a", 0, 0, 0], ["Li", "2d", "1/3", "2/3", 0.5], ["N", "1b", 0, 0, 0.5]]}}, "values": {"volume_Å3_per_atom": 9.99, "density_g_per_cm3": 1.45, "formation_energy_eV_per_atom": -0.5, "band_gap_eV": 1.17, "least_direct_gap_eV": 1.57, "magnetic_order": "none"}, "measured": ["Measured at an unlisted temperature: a = 3.677 Å and c = 3.880 Å (Cabana et al., Inorganic Chemistry, 2004; COD 4311893). The relaxed volume is 12.1% smaller."], "notes_on_the_results": {"notes": ["Relaxed Li₃N: space group P6/mmm, 4 atoms in the primitive cell, 9.99 Å³ per atom, 1.45 g/cm³", "Neighbours: Li1 has 2 N at 1.86 Å (180° apart). Li2 has 3 Li at 2.03 Å and 3 N at 2.03 Å. N has 8 Li (2 at 1.86 and 6 at 2.03 Å) [NLi₈ hexagonal bipyramid].", "Formation energy: −0.500 eV per atom, from bcc Li (space group Im-3m) and N₂ molecules.", "Magnetism: no moments survive from a start with parallel spins.", "Band gap (revPBE+D3): 1.17 eV, indirect, from A to L. The least direct gap is 1.57 eV, at Γ."]}, "run_times": {"this_calculation": ["revPBE+D3 single point, 2 runs (4 atoms): 2 s (1,210 k-points) and 3 s (294 k-points, spin-polarised) on 4 vCPUs (AMD EPYC).", "revPBE+D3 relaxation (4 atoms, 294 k-points, 5 steps): 4 s on 4 vCPUs (AMD EPYC).", "revPBE+D3 single point with band energies, 3 runs (4 atoms, 294 k-points): from 1 s (bands at 129 k-points) to 1 s (bands at 15 k-points) on 4 vCPUs (AMD EPYC), summing to 3 s.", "s-dftd3, D3 dispersion energies at several volumes (4 atoms): 1 s on 4 vCPUs (Intel Xeon).", "Together these used 52 vCPU-seconds."]}}